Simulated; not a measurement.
{"formula": "Ti2VFe3", "space_group": "P4/mmm", "property": "magnetocrystalline anisotropy and orbital moments", "method": {"name": "r²SCAN with spin–orbit coupling, in the projected form, by second variation, summed by tetrahedra", "program": "dft", "known_error": "On 20 ferromagnetic metals in our tests, given their measured structures and orders, it had the measured easy direction for 16 and the anisotropy constant within a factor of two for 10, but another order can reverse its sign. r²SCAN has no unique form for spins that can tilt. On 60 random magnets with small cells, in the DFT code but with smearing, older PAW data and coarser k-meshes, the spin–orbit part in its multicollinear form, which we trust less, differed from the projected form's by a median of 21%, and had the other sign for 6. In the projected form, second variation came within 10% of self-consistent runs for 56 of the 58 of those that had both."}, "notes": ["The anisotropy is for 0 K, and includes the dipolar energy. We haven't tested the orbital moments against measurements.", "The remaining notes are on the crystal's structure and ground state.", "r²SCAN puts the magnetic metals Cr, Fe and Co too low in energy beside many of their compounds, so one that has been made can seem unstable, most of all where that element is among its competing phases.", "r²SCAN can give a metal moments that are too large, or that the real one lacks, and can choose the wrong order."], "structure": {"cell": {"a": 2.977, "c": 8.987}, "sites": [["Ti", "2g", 0, 0, 0.3336], ["V", "1a", 0, 0, 0], ["Fe", "1d", 0.5, 0.5, 0.5], ["Fe", "2h", 0.5, 0.5, 0.158]], "relaxed_in": "r²SCAN", "starting_structure": "a calculated one from the Alexandria database"}, "values": {"anisotropy_constant_MJ_per_m3": -0.22, "anisotropy_energy_meV_per_magnetic_atom": -0.027, "easy_plane_at_right_angles_to": "c", "direction_is_clear_of_the_k_point_error": true, "field_that_turns_it_out_of_the_plane_T": 2.0, "spin_magnetisation_T": 0.26, "orbital_moments_μB": {"spins along c": {"Ti": -0.022, "V": -0.026, "Fe1": 0.037, "Fe2": 0.043}, "spins along a": {"Ti": -0.022, "V": -0.027, "Fe1": 0.039, "Fe2": 0.045}}}, "ground_state": {"method": "r²SCAN", "program": "dft", "energy_above_hull_meV_per_atom": 20, "magnetic_order": "ferrimagnetic"}, "notes_on_the_results": {"notes": ["In the calculated order, spins are opposed in all of the Fe2–V pairs at 2.54 Å and in none of the Fe2–Fe2 pairs at 2.84 Å. An element's sites are numbered as they come in the structure. The real crystal's pattern can be another.", "Spin–orbit coupling is added to the collinear state by second variation. In r²SCAN the spin moments within atomic spheres are Ti −0.84, V −1.51, Fe1 1.86, Fe2 2.26 μB. The magnetic atoms are taken to be those of V, Fe1 and Fe2.", "The spins lie in the plane at right angles to c. Along c they cost 0.0267 meV per magnetic atom more, so K = −0.215 MJ/m³, to within about 0.012 from the k-points and how they are summed.", "In meV per magnetic atom, the energy along a less that along c is made of −0.0257 from spin–orbit coupling in second variation with smearing, −0.0011 from removing the smearing and +0.0001 from the dipolar fields between the atoms (without a sample's shape). Half the change in each element's spin–orbit energy is Ti +0.0018, V −0.0044, Fe −0.0228. That splits what two elements cause together equally between them, and would add up to the first part if second order were exact.", "Orbital moments are means over a site's atoms, projected on orthogonalised (Löwdin) atomic orbitals, in second variation, and positive where parallel to the atom's spin.", "As a magnet it has no easy axis, and so no magnetic hardness.", "The dipolar part is summed over the spin density of the run without spin–orbit coupling. It leaves out each atom's field on itself, taking an atom to be all the points that lie nearest to it.", "In its projected form, r²SCAN sees the spin density only along the direction that is being tested, so a tilt of the spins away from that direction has no exchange field.", "The finest k-mesh has 3,888 points. The directions' energies are summed on it by tetrahedra, which have no smearing but converge more slowly with the k-mesh. The density, the spin and orbital moments and the elements' shares have a Gaussian smearing of 0.1 eV. The PAW data and the cutoff, of 561 eV, are the defaults of the DFT code."]}, "run_times": {"this_property": ["r²SCAN single point (6 atoms, 486 k-points, spin-polarised): 16 s on 4 vCPUs (Intel Xeon).", "NumPy and SciPy, dipolar sum over the spin density: 2 s on 4 vCPUs (Intel Xeon).", "r²SCAN single point with force-theorem magnetic anisotropy, continued from the converged state (6 atoms, 486 k-points, 3,888-point k-mesh for the non-self-consistent bands, spin-polarised): 93 s on 4 vCPUs (Intel Xeon).", "Together these used 7.4 vCPU-minutes."]}}